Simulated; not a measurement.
{"film": "amorphous In–Ga oxide (In:Ga = 2:1)", "defect": "an oxygen vacancy", "series": "Oxygen vacancies in amorphous In–Ga oxide (In:Ga = 2:1), from site to site", "method": "Plane-wave PAW DFT in our DFT code, at the one k-point (¼, ¼, ¼) and at the film's own fixed lattice. r²SCAN found the structures, with the middle of a smooth cutoff at 330 eV in the searches and then at 540 eV. HSE06, DD-PBE0 and HISS are single points at those structures, at 510 eV. DD-PBE0 has 1/ε∞ = 0.259 of exact exchange, by the film's calculated ε∞, and HISS is a double range-separated hybrid. An even number of electrons was relaxed without spin, and then tested for a lower magnetic state in r²SCAN, but in the hybrids only at saddles with a narrow gap. \"HSE06, relaxed\" is no single point, but has each structure converged again in HSE06. At each charge DFT relaxed starting structures about the site, and for a full shell that stayed there a learned potential proposed more. The lowest form at the site was taken, which needn't be the lowest in the cell. Where hops were searched, it then settled, step by step, into any lower minimum that it reaches with its electrons kept, either over less than 0.2 eV or, if that minimum is no hop away, by a way no higher than its lowest hop. Values are for the settled form unless they say otherwise. A vacancy lies at that O site of the perfect film which is left over when all O are matched to those by the least movement, so it can move while trapped electrons stay on some of the same metals. An ionised one often settles at another site, and its main level then includes that move. Annealing, which wasn't done, would let an ionised one find lower sites and the glass close up further about it, and so raise its levels. A formation energy has the Fermi level at the conduction edge, counts O from ½O₂ and H from ½H₂ at rest, and has Kumagai and Oba's correction for a charge's images. A level (q/q′) is the Fermi level at which those charges tie. Levels are counted from the same method's conduction edge in the perfect cell, with its atoms at rest, so a negative one is in the gap and a positive one in the band. That edge is at Γ, from a 2×2×2 mesh. Electrons that spread over more than a quarter of the atoms are the band's, and give no value. Atoms' shares and charges, lengths and harmonic wavenumbers are r²SCAN's. A free energy adds the ideal gas and three modes for each atom that comes or goes, and no other change in the film's vibrations or edges. To see whether the glass itself had relaxed, each full shell's form was undone, with any missing O put back in the best of up to 25 holes. A form one hop away wasn't, and may include such a gain. It's the end of one of the lowest few hops, and others may end lower. In, Ga and Zn count as bonded to O within 2.65, 2.35 and 2.5 Å, and to H within 2.45, 2.2 and 2.25. A bond to O is broken or made if it passes that by 0.15 Å on both sides. Coordinates are in Å from the O, the vacant site, the H or the middle of two H.", "film's_making": "The film is modelled by 8 cubic, periodic and stoichiometric cells of 180 atoms, with no surface and no hydrogen of their own. A learned potential cooled each from a melt, at 10 K/ps from 1,900 to 700 K, at no pressure. r²SCAN relaxed the cells to zero pressure, though a cube keeps a shear stress of about 1 GPa, and aged them: it put a vacancy (neutral, and +2) or a proton at each O, or a hydride beside each metal atom, relaxed, undid that and relaxed again, and kept any form that was over 0.04 eV lower with no O–O or metal–metal bond. A wider search can still find lower ones. A sputtered or ALD film isn't made so, and its structure may differ.", "known_errors": "At 34 sites r²SCAN's search was repeated with twice the effort and another seed. Of their 60 forms, 49 kept their energy within 0.05 eV. Seven came out lower, by up to 0.4 eV (about 30% of r²SCAN's gap), and four higher, by up to 0.75. Forms in five compositions were relaxed again in cells eight times as large, in r²SCAN at the lower cutoff and with no new search. Some bare vacancies then gave their electrons to the band, and fell by 0.4 to 1.5 eV (30% of r²SCAN's gap or more), so the small cell can hold forms that a film wouldn't. They were all three neutral ones whose filled level lay within 0.3 eV of the conduction edge, three of 13 from there to 0.7, and seven of nine at +1 within 0.6, but none of 13 deeper forms. With electrons kept at the defect, 39 levels moved by 0.05 eV (root mean square; 4% of that gap), and 81 formation energies by 0.06, but 20 others, in which more than five atoms move over 0.5 Å, by 0.18 (15%). At the same structures, 16 r²SCAN levels differed in VASP by 0.04 eV, and 40 formation energies by 0.07 (root mean squares; 3 and 5% of the gap). From each method's conduction edge, 29 levels lay on average 0.57 eV higher in r²SCAN than in the RPA with G₀W₀'s edge, and 0.40 higher in HSE06 (19 and 14% of G₀W₀'s gap). DD-PBE0's and HISS's differed from the RPA's by 2 and 5% of it (root mean squares), though their gaps are 17% wider. Where the ionised vacancy barely stays at its site, how far it settles depends on the search. ", "lab_check": "We found no measured thermodynamic level or formation energy of this defect in an amorphous film, so those and their trends with composition are unchecked. In crystalline ZnO, each method makes the vacancy deep, with no stable +1 charge, as is observed. Its filled level's depth there was 32% (1.0 eV) less than its absorption peak's energy in HSE06, which misses our bar of 0.8 eV, and 9 to 11% less in DD-PBE0 and HISS. With no bar set, 53 neutral vacancies' filled levels in amorphous InGaZnO₄ were compared with the mean optical depths of states in two sorts of transistor, which were put down to vacancies only by comparison with DFT. On average HSE06's were 17 and 31% too shallow, DD-PBE0's 36 and 13% too deep, and HISS's within 15%. HSE06's gap of amorphous InGaZnO₄ is 21% under measured ones, and DD-PBE0's and HISS's are 8 to 9% over.", "cell": {"atoms": "In48 Ga24 O108", "side_Å": 13.28, "film's_density_g/cm³": 6.44}, "site": "cell 6, site 78 (In4), an O that was chosen at random, apart from its cell's others, but its defect then led to a lower form of the cell, in which it needn't be a typical one", "that_O_in_the_perfect_film": {"its_metals_(and_how_many_O_each_has)": "In at 2.14 Å (6 O), In at 2.16 Å (4 O), In at 2.20 Å (6 O), In at 2.38 Å (5 O)", "Bader_charge_e": -1.3, "electron's_potential_energy_over_the_mean_at_O_eV": -0.29, "atoms_within_3.5_Å_xyz": "O 0.00 0.00 0.00; In -1.32 1.66 -0.25; In 1.81 1.12 -0.35; In -1.11 -1.00 1.61; In 0.96 -2.00 -0.86; O 2.01 -0.36 -1.75; O 0.27 -2.58 1.09; O -2.38 0.80 1.56; O 0.09 0.39 3.04; O 2.69 0.58 1.48; O -0.23 2.40 -1.99; O -2.92 0.78 -1.33; O -0.73 3.11 1.34"}, "cell's_gap_eV": {"r²SCAN": 1.43, "HSE06": 2.46, "DD-PBE0": 3.24, "HISS": 3.38, "HSE06, relaxed": 2.5}, "calculated_static_permittivity_in_the_correction": 14.8, "charges": [{"charge": "+2", "starting_structures": "27, of which 3 went to another place or bonding", "has_settled_at_another_O_site": {"its_metals_(and_how_many_O_each_has)": "In at 2.12 Å (5 O), In at 2.18 Å (6 O), In at 2.30 Å (5 O), In at 2.48 Å (6 O)", "Bader_charge_e": -1.31, "electron's_potential_energy_over_the_mean_at_O_eV": 0.11}, "from_the_chosen_site_Å": 3.12, "film's_change": {"furthest_move": "O by 3.12 Å", "move_over_0.5_Å": "2 O and 1 In", "bonds_broken": "3 In–O", "bonds_made": "4 In–O"}, "atoms_within_3.5_Å_xyz": "O 1.21 0.44 1.43; In -1.01 -0.68 1.95; In 1.88 1.51 -0.35; In 0.78 -1.54 -1.76; O 2.32 -0.33 -1.13; O 0.20 2.60 -0.54; O -2.09 1.11 1.40; In -1.81 2.06 -0.67; In 2.06 -1.46 1.58; O -2.47 -1.55 0.65; O -1.06 -2.30 -1.73; O -1.95 0.79 -2.28; O 0.19 -2.42 1.97; O 2.02 -2.80 0.02", "formation_energy_eV": {"r²SCAN": 2.99, "HSE06": 3.18, "DD-PBE0": 3.89, "HISS": 4.32, "HSE06, relaxed": 3.25}, "of_which_the_images'_correction_in_r²SCAN_eV": 0.35, "a_lower_form_one_hop_away": {"hop": "the vacancy moves", "barrier_in_r²SCAN_eV": 0.69, "formation_energy_eV": {"r²SCAN": 2.55, "HSE06": 2.73, "DD-PBE0": 3.44, "HISS": 3.88, "HSE06, relaxed": 2.8}}, "formation_energy_at_the_chosen_site,_before_it_settles_eV": {"r²SCAN": 3.34, "HSE06": 3.4, "DD-PBE0": 4.11, "HISS": 4.46, "HSE06, relaxed": 3.5}}, {"charge": "+1", "starting_structures": "2, of which 1 gave electrons to the conduction band", "trapped_electrons": {"of_the_highest_filled_level": "In with 5 O has 20% (and gains 0.39 e), In with 3 O has 16% (and gains 0.25 e)", "closest_of_those_metals": "In–In at 3.09 Å, against 3.18 in the perfect film"}, "film's_change": {"furthest_move": "O by 0.65 Å", "move_over_0.5_Å": "1 O", "bonds_broken": "1 In–O", "bonds_made": "1 In–O"}, "trapped_electrons'_Kohn–Sham_level_eV": {"r²SCAN": -0.72, "HSE06": -1.26, "DD-PBE0": -1.99, "HISS": -1.87, "HSE06, relaxed": -1.36}, "formation_energy_eV": {"r²SCAN": 3.83, "HSE06": 3.84, "DD-PBE0": 4.21, "HISS": 4.66, "HSE06, relaxed": 3.88}, "of_which_the_images'_correction_in_r²SCAN_eV": 0.08}, {"charge": "0", "starting_structures": "34, of which 5 gave electrons to the conduction band", "trapped_electrons": {"of_the_highest_filled_level": "In with 3 O has 19% (and gains 0.55 e), In with 5 O has 16% (and gains 0.52 e)", "closest_of_those_metals": "In–In at 2.75 Å, against 3.18 in the perfect film"}, "film's_change": {"furthest_move": "O by 0.57 Å", "move_over_0.5_Å": "1 O", "bonds_broken": "1 In–O"}, "atoms_within_3.5_Å_xyz": "In 1.48 1.01 -0.19; In -1.18 1.69 -0.26; In -1.19 -0.94 1.70; O 0.41 -2.04 0.98; O 1.82 -0.44 -1.70; In 1.00 -2.33 -0.99; O -2.38 0.82 1.58; O 0.07 0.42 3.04; O 2.67 0.58 1.49; O -2.83 0.77 -1.31; O -0.28 2.53 -2.16; O -1.82 -2.16 -2.06", "trapped_electrons'_Kohn–Sham_level_eV": {"r²SCAN": -0.7, "HSE06": -1.26, "DD-PBE0": -1.99, "HISS": -1.81, "HSE06, relaxed": -1.36}, "formation_energy_eV": {"r²SCAN": 3.45, "HSE06": 3.16, "DD-PBE0": 3.18, "HISS": 3.55, "HSE06, relaxed": 3.14}, "a_lower_form_one_hop_away": {"hop": "the vacancy moves", "barrier_in_r²SCAN_eV": 1.94, "formation_energy_eV": {"r²SCAN": 2.8, "HSE06": 2.47, "DD-PBE0": 2.48, "HISS": 2.65, "HSE06, relaxed": 2.48}}}], "level_(+2/0)_from_the_conduction_edge_eV": {"r²SCAN": 0.23, "HSE06": -0.01, "DD-PBE0": -0.35, "HISS": -0.39, "HSE06, relaxed": -0.05}, "that_level_with_the_lower_forms_one_hop_away_eV": {"r²SCAN": 0.13, "HSE06": -0.13, "DD-PBE0": -0.48, "HISS": -0.62, "HSE06, relaxed": -0.16}, "stable_charge_at_the_conduction_edge,_before_any_hop": {"r²SCAN": "+2", "HSE06": "0", "DD-PBE0": "0", "HISS": "0", "HSE06, relaxed": "0"}, "those_methods_agree_on_it": false, "levels_with_every_charge_at_the_chosen_site_eV": {"(+2/0)": {"r²SCAN": 0.05, "HSE06": -0.12, "DD-PBE0": -0.46, "HISS": -0.46, "HSE06, relaxed": -0.18}, "(+2/+1)": {"r²SCAN": 0.49, "HSE06": 0.44, "DD-PBE0": 0.11, "HISS": 0.21, "HSE06, relaxed": 0.38}, "(+1/0)": {"r²SCAN": -0.38, "HSE06": -0.68, "DD-PBE0": -1.03, "HISS": -1.12, "HSE06, relaxed": -0.74}}, "correlation_energy_U_there,_the_second_electron's_level_less_the_first's_eV": {"r²SCAN": -0.87, "HSE06": -1.12, "DD-PBE0": -1.13, "HISS": -1.33, "HSE06, relaxed": -1.13}, "notes": ["Adding this defect and undoing it lowered the cell by 0.55 eV in r²SCAN, so the search began again from the lower cell, in which the chosen O may have moved, and all values are counted from that."], "note_on_the_runs": "A run of rough relaxations has up to four, with the time of all and the steps of the longest.", "run_times": ["rough r²SCAN relaxations of a search, in our DFT code, 46 runs (179 to 180 atoms): 43 to 751 s each on 8 vCPUs (AMD EPYC, Intel Xeon).", "r²SCAN relaxation and single point, in our DFT code, 6 runs (179 to 180 atoms): 166 to 869 s each on 8 vCPUs (AMD EPYC, Intel Xeon).", "relaxations with a learned potential, and not DFT, 2 runs (179 atoms): 8 to 11 s each on one shared H100.", "rough r²SCAN relaxations of a search, in our DFT code, 3 runs (179 to 180 atoms): 147 to 240 s each on 4 vCPUs (AMD EPYC).", "single points in HSE06, DD-PBE0, HISS, with the search for lower states, in our DFT code, 5 runs (179 to 180 atoms): 44 to 169 s each on one H100.", "HSE06 relaxation and single point, in our DFT code, 5 runs (179 to 180 atoms): 24 to 72 s each on one H100.", "the molecule O₂ in each method, in our DFT code (2 atoms): 82 s on one H200.", "r²SCAN force constants by finite differences, in our DFT code (180 atoms): 983 s on 8 vCPUs (Intel Xeon).", "single points in r²SCAN, HSE06, DD-PBE0, HISS, with the search for lower states, in our DFT code (180 atoms): 145 s on one H100.", "single points in HSE06, with the search for lower states, in our DFT code (180 atoms): 41 s on one H100."]}